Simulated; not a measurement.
{"formula": "C16H14Cl3N3O", "space_group": "P-1", "property": "Bader charges", "method": {"name": "r²SCAN+rVV10, with Bader's analysis of the density", "program": "our DFT code", "known_error": "In our tests on over 100 crystals, our DFT code's and VASP's mean charges of an element differed by 0.01 e in the median, and by about 0.3 e at most, in perchlorates, where our DFT code's match a calculation with all the electrons."}, "notes": ["Sites are numbered by element in the order of the structure's list, and are given only where an element's atoms differ by 0.05 e or more.", "A Bader charge is not an oxidation state: in a salt it's usually smaller, and in an alloy it also counts how the atoms share the space.", "Our own script averages the atoms' charges, and gives any maximum of the density on a bond between two like atoms of a non-metal or metalloid to those atoms.", "The remaining notes are on the crystal's structure and ground state.", "In a crystal of molecules, the gap in r²SCAN+rVV10 was typically 35 to 45% narrower than by G₀W₀ in our tests."], "structure": {"cell": {"a": 7.569, "b": 9.478, "c": 10.832, "alpha": 89.54, "beta": 87.98, "gamma": 90.09}, "sites": [["C", "2i", 0.0316, 0.2609, 0.0746], ["C", "2i", 0.0177, 0.5547, 0.2989], ["C", "2i", 0.0407, 0.7967, 0.5408], ["C", "2i", 0.0337, 0.3164, 0.3942], ["C", "2i", 0.0548, 0.0957, 0.7838], ["C", "2i", 0.0407, 0.0186, 0.1563], ["C", "2i", 0.0649, 0.5639, 0.6368], ["C", "2i", 0.0512, 0.8537, 0.8639], ["C", "2i", 0.2045, 0.2491, 0.0333], ["C", "2i", 0.2177, 0.7896, 0.5045], ["C", "2i", 0.2313, 0.0745, 0.7442], ["C", "2i", 0.2189, 0.0107, 0.1136], ["C", "2i", 0.2441, 0.5622, 0.5984], ["C", "2i", 0.2983, 0.1237, 0.0532], ["C", "2i", 0.3099, 0.9468, 0.766], ["C", "2i", 0.3205, 0.6725, 0.5314], ["H", "2i", 0.0401, 0.1137, 0.4823], ["H", "2i", 0.044, 0.6435, 0.9392], ["H", "2i", 0.1537, 0.7604, 0.2046], ["H", "2i", 0.1543, 0.5446, 0.2648], ["H", "2i", 0.2689, 0.3358, 0.9837], ["H", "2i", 0.3071, 0.1594, 0.7014], ["H", "2i", 0.288, 0.7457, 0.8416], ["H", "2i", 0.2944, 0.9149, 0.1279], ["H", "2i", 0.3223, 0.4712, 0.6232], ["H", "2i", 0.3903, 0.6112, 0.9845], ["H", "2i", 0.4344, 0.1172, 0.019], ["H", "2i", 0.4464, 0.9263, 0.7387], ["H", "2i", 0.4577, 0.6692, 0.5002], ["H", "2i", 0.4352, 0.52, 0.8663], ["O", "2i", 0.3593, 0.5957, 0.8986], ["N", "2i", 0.0238, 0.7782, 0.2318], ["N", "2i", 0.0679, 0.3287, 0.7123], ["N", "2i", 0.224, 0.841, 0.8239], ["Cl", "2i", 0.2574, 0.3068, 0.3547], ["Cl", "2i", 0.3116, 0.9314, 0.4248], ["Cl", "2i", 0.4242, 0.6715, 0.1728]], "relaxed_in": "r²SCAN+rVV10", "starting_structure": "a measured one from the Crystallography Open Database"}, "values": {"mean_charges_e": {"C": 0.14, "H": 0.23, "O": -1.26, "N": -1.01, "Cl": -0.42}, "charges_of_unlike_sites_e": {"C1": -0.02, "C2": 0.64, "C3": 0.06, "C4": 0.05, "C5": 0.51, "C6": 0.02, "C7": 0.04, "C8": 0.44, "C9": -0.01, "C10": 0.04, "C11": 0.05, "C12": -0.05, "C13": -0.01, "C14": -0.02, "C15": 0.51, "C16": 0.02, "H1": 0.1, "H2": 0.09, "H3": 0.48, "H4": 0.13, "H5": 0.1, "H6": 0.14, "H7": 0.56, "H8": 0.09, "H9": 0.1, "H10": 0.6, "H11": 0.06, "H12": 0.1, "H13": 0.09, "H14": 0.61, "N1": -0.88, "N2": -0.76, "N3": -1.39, "Cl1": -0.24, "Cl2": -0.24, "Cl3": -0.77}, "mean_basin_volumes_Å3": {"C": 10.0, "H": 5.1, "O": 20.6, "N": 13.2, "Cl": 31.3}}, "ground_state": {"method": "r²SCAN+rVV10", "program": "our DFT code", "energy_above_hull_meV_per_atom": 288, "magnetic_order": "none"}, "run_times": {"this_property": ["Our DFT code, r²SCAN+rVV10 single point with Bader charges (74 atoms, 48 k-points): 59 s on 16 vCPUs (Intel Xeon)."]}}